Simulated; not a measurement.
{"formula": "ZrPdCuGa", "space_group": "F-43m", "property": "orbital make-up of the electronic states", "method": {"name": "r²SCAN, with Löwdin's projections of the states", "program": "our DFT code", "known_error": "In our tests on 61 crystals, our DFT code and VASP agreed within 0.05 eV on a centre and 1 point on a share nine times in ten, but another choice of orbitals often changes a share by 10 to 60% of itself, and typically moves a centre by 0.1 eV, or by 0.3 for an early metal's d and 0.7 for a metal's p."}, "notes": ["Our DFT code projects the states on free atoms' orbitals, made orthogonal by Löwdin's method, and our own script averages over energy, so counts and shares are approximate.", "A shell's centre is the mean energy of the middle 80% of its filled states, over all its element's atoms, and its marks are the means around their 10% and 90% points. Its count includes its share of the bonds, so a formally empty shell has one too.", "Energies are from the Fermi level, and states are counted down to −12 eV, or −17 for Zr 4d, Ga 4s and Ga 4p. A shell may have gaps between its marks, so its centre is a mean and needn't be a level. Weight in a distant band can pull a mark far out, and the centre too.", "Densities of states are of both spins, and are converged to about 5%, except beside narrow peaks and in dips. Those at the Fermi level are averaged over about 0.1 eV, so beside a steep edge they take in its tail.", "The rest of the states lies in shells that aren't named, such as most elements' outer s, or in no orbital, as between the atoms. Most metals' empty p shells aren't projected on, so their neighbours' counts and shares take in part of that weight."], "values": {"filled_shells": {"Zr 4d": {"electrons_per_atom": 3.1, "centre_eV": -2.6, "lower_mark_eV": -5.8, "upper_mark_eV": -0.3}, "Pd 4d": {"electrons_per_atom": 9.2, "centre_eV": -3.76, "lower_mark_eV": -5.0, "upper_mark_eV": -2.1}, "Cu 3d": {"electrons_per_atom": 9.7, "centre_eV": -3.27, "lower_mark_eV": -4.2, "upper_mark_eV": -2.3}, "Ga 4s": {"electrons_per_atom": 1.2, "centre_eV": -7.01, "lower_mark_eV": -8.5, "upper_mark_eV": -2.2}, "Ga 4p": {"electrons_per_atom": 2.6, "centre_eV": -3.04, "lower_mark_eV": -5.6, "upper_mark_eV": -0.6}}, "states_at_the_fermi_level_per_eV_per_atom": 0.34, "mean_states_per_eV_per_atom_in_ranges_from_the_fermi_level": {"−1.5 to 0 eV": 0.59, "−0.3 to 0 eV": 0.51, "0 to 0.3 eV": 0.25, "0 to 1.5 eV": 0.28}, "shares_at_the_fermi_level_percent": {"Zr 4d": 50, "Ga 4p": 18, "Pd 4d": 12, "Cu 3d": 10, "Ga 4s": 1, "the rest": 8}, "states_at_the_fermi_level_per_eV_per_atom_of_its_element": {"Zr 4d": 0.69, "Pd 4d": 0.16, "Cu 3d": 0.14, "Ga 4s": 0.014, "Ga 4p": 0.25}}, "structure": {"cell": {"a": 6.308}, "sites": [["Zr", "4a", 0, 0, 0], ["Pd", "4c", 0.25, 0.25, 0.25], ["Cu", "4d", 0.75, 0.75, 0.75], ["Ga", "4b", 0.5, 0.5, 0.5]], "relaxed_in": "r²SCAN", "starting_structure": "a calculated one from the Alexandria database"}, "ground_state": {"method": "r²SCAN", "program": "our DFT code", "energy_above_hull_meV_per_atom": 66, "magnetic_order": "none"}, "notes_on_the_results": {"notes": ["Within 1.5 eV of the Fermi level the density of states, per eV and atom and averaged over about 0.1 eV, is highest (0.73) at the lower end of that range. Within 1.5 eV of the Fermi level it is lowest (0.17) at +0.35 eV."]}, "run_times": {"this_property": ["Our DFT code, r²SCAN single point with density of states (4 atoms, 10×10×10 k-mesh, 18×18×18 k-mesh for the density of states): 20 s on 4 vCPUs (AMD EPYC)."]}}